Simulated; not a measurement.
{"formula": "MnCo3N", "space_group": "Pm-3m", "property": "magnetic moments under pressure", "method": {"name": "r²SCAN, from cells of slightly less and more volume with the shape and atoms relaxed, at 0 K", "program": "dft", "known_error": "In our tests of r²SCAN on three strongly magnetic metals, the net moment's fall with pressure was within 12% of the measured one in two of them, but three times too small in YFe₂, and in 29 crystals whose d ln m/d ln V was 1 or more, another meta-GGA found no magnetic order in half, and typically differed by a factor of two in the rest."}, "notes": ["The remaining notes are on the crystal's structure and ground state.", "r²SCAN can give a metal moments that are too large, or that the real one lacks, and can choose the wrong order.", "r²SCAN puts the magnetic metals Cr, Fe and Co too low in energy beside many of their compounds, so this crystal's energy above the hull may be too high."], "structure": {"cell": {"a": 3.746}, "sites": [["Mn", "1a", 0, 0, 0], ["Co", "3c", 0, 0.5, 0.5], ["N", "1b", 0.5, 0.5, 0.5]], "relaxed_in": "r²SCAN", "starting_structure": "a calculated one from the Alexandria database"}, "values": {"log_moment_slope_with_log_volume": 0.42, "hydrostatic_bulk_modulus_GPa": 217}, "ground_state": {"method": "r²SCAN", "program": "dft", "energy_above_hull_meV_per_atom": 86, "magnetic_order": "ferromagnetic"}, "notes_on_the_results": {"notes": ["With 2% less and more volume (steps of 0.02 in ln V), and the shape and atoms relaxed, in the same magnetic order, the pressure changes by +4.55 and −4.12 GPa, which is a bulk modulus of 217 GPa.", "The integral of the spin density's size, which is 1.80 μB per atom, changes by −0.82% when squeezed and by +0.85% when stretched, so d ln m/d ln V is 0.42. The net moment changes by −0.052 and +0.054 μB per formula unit."]}, "run_times": {"this_property": ["r²SCAN relaxation in a fixed cell, 3 runs (5 atoms, 13×13×13 k-mesh, spin-polarised, 1 step): 6 to 8 s each on 16 vCPUs (Intel Xeon), summing to 21 s."]}}